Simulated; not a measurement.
{"formula": "AgSnGeO5", "space_group": "C2/c", "property": "Bader charges", "method": {"name": "r²SCAN, with Bader's analysis of the density", "program": "our DFT code", "known_error": "In our tests on over 100 crystals, our DFT code's and VASP's mean charges of an element differed by 0.01 e in the median, and by about 0.3 e at most, in perchlorates, where our DFT code's match a calculation with all the electrons."}, "notes": ["Sites are numbered by element in the order of the structure's list, and are given only where an element's atoms differ by 0.05 e or more.", "A Bader charge is not an oxidation state: in a salt it's usually smaller, and in an alloy it also counts how the atoms share the space.", "Our own script averages the atoms' charges, and gives any maximum of the density on a bond between two like atoms of a non-metal or metalloid to those atoms.", "The values leave out spin–orbit coupling.", "The remaining notes are on the crystal's structure and ground state.", "r²SCAN can choose the wrong magnetic order, or give one to a crystal that really has none."], "caution": "The crystal's structure or ground state is in some doubt; see the notes after the results.", "structure": {"cell": {"a": 6.484, "b": 9.037, "c": 7.499, "beta": 113.47}, "sites": [["Ag", "4e", 0, 0.3231, 0.25], ["Sn", "4a", 0, 0, 0], ["Ge", "4e", 0, 0.6863, 0.25], ["O", "4e", 0, 0.0886, 0.25], ["O", "8f", 0.1372, 0.1957, 0.6425], ["O", "8f", 0.1783, 0.4298, 0.9305]], "relaxed_in": "r²SCAN", "starting_structure": "a calculated one from the Alexandria database"}, "values": {"mean_charges_e": {"Ag": 1.06, "Sn": 2.64, "Ge": 2.48, "O": -1.24}, "charges_of_unlike_sites_e": {"O1": -1.17, "O2": -1.23, "O3": -1.28}, "mean_basin_volumes_Å3": {"Ag": 16.2, "Sn": 9.6, "Ge": 7.7, "O": 13.4}}, "ground_state": {"method": "r²SCAN", "program": "our DFT code", "energy_above_hull_meV_per_atom": 62, "magnetic_order": "antiferromagnetic"}, "notes_on_the_results": {"notes": ["The remaining notes are on the crystal's structure and ground state.", "Without a U, the gap in r²SCAN of a compound with moments on an open d shell can be several times too narrow."]}, "run_times": {"this_property": ["Our DFT code, r²SCAN single point with Bader charges (32 atoms, 96 k-points, spin-polarised): 44 s on 16 vCPUs (AMD EPYC)."]}}